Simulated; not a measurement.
{"formula": "Ca2AuTe", "space_group": "Cmcm", "property": "electric field gradients and quadrupole couplings", "method": {"name": "r²SCAN+rVV10", "program": "dft", "known_error": "These runs use's own PAW data, which differ from the ground state's."}, "notes": ["The gradients are for atoms at rest. Vzz is the tensor's principal value of largest size. A coupling is the size of eQVzz/h, for the isotope's tabulated quadrupole moment Q (Stone, IAEA, INDC(NDS)-0833, 2021). A site's number counts its element's sites in the structure's order.", "Spin–orbit coupling is left out, which can move the gradients at and beside Au and Te. In our tests it moved some heavy elements' by next to nothing, and Bi's in Bi₂Se₃ by over half."], "caution": "Some of these results are doubtful; see the notes after them.", "values": {"sites": {"Ca1": {"Vzz_1e21_V_per_m2": 0.67, "asymmetry": 0.54, "isotope": "43Ca", "quadrupole_coupling_size_MHz": 0.662, "highest_NQR_line_MHz": 0.138}, "Ca2": {"Vzz_1e21_V_per_m2": 1.02, "asymmetry": 0.36, "isotope": "43Ca", "quadrupole_coupling_size_MHz": 1.01, "highest_NQR_line_MHz": 0.213}, "Au": {"Vzz_1e21_V_per_m2": 12.3, "asymmetry": 0.84, "Vzz_axis": "along a", "isotope": "197Au", "quadrupole_coupling_size_MHz": 163, "highest_NQR_line_MHz": 90.4}, "Te": {"Vzz_1e21_V_per_m2": 2.59, "asymmetry": 0.63}}}, "structure": {"cell": {"a": 4.285, "b": 23.753, "c": 4.505}, "sites": [["Ca", "4c", 0, 0.0607, 0.25], ["Ca", "4c", 0, 0.3253, 0.25], ["Au", "4c", 0, 0.4633, 0.25], ["Te", "4c", 0, 0.1893, 0.25]], "relaxed_in": "r²SCAN+rVV10", "starting_structure": "a calculated one from the Alexandria database"}, "ground_state": {"method": "r²SCAN+rVV10", "program": "dft", "energy_above_hull_meV_per_atom": 92, "magnetic_order": "none"}, "notes_on_the_results": {"notes": ["At Au, a coarser mesh of k-points changes the gradient by 7%.", "By Löwdin's projections in the DFT code, Au's d orbitals hold 9.72 electrons, and dxy + dx²−y² − (dxz + dyz)/2 − dz² is 0.00, with z along the axis of Vzz. These counts move charge from anions to cations, so they compare only between sites with like neighbours, and to about 0.03 electron. A positive imbalance makes Vzz more positive, but uneven p orbitals, which aren't counted, often outweigh it.", "The gradient at Au is less sure than the known error says. Those of linear gold(I) were 11 to 38% too small, and those of square-planar gold(III) up to 1.9 mm/s off, most of all where the measured one is near zero.", "At Ca1, Ca2 and Te, a coarser mesh of k-points may change the gradient by up to a quarter, or by 0.04 × 10²¹ V/m² where it is small.", "Where the asymmetry is near 1, Vzz's sign and axis say little."]}, "run_times": {"this_property": ["r²SCAN+rVV10 single point with electric field gradients (8 atoms, 1,760 k-points): 3.0 min on 4 vCPUs (Intel Xeon).", "r²SCAN+rVV10 single point with electric field gradients on a coarser k-mesh as a check (8 atoms, 800 k-points): 46 s on 4 vCPUs (Intel Xeon).", "r²SCAN+rVV10 single point (8 atoms, 432 k-points): 23 s on 16 vCPUs (Intel Xeon).", "Together these used 21 vCPU-minutes."]}}